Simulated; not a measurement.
{"formula": "Ni9O10", "space_group": "P-1", "property": "infrared spectrum", "method": {"name": "r²SCAN+U (U = 2.4 eV on Ni), from the harmonic vibrations at Γ and the Born charges, with those charges from Berry phases, and with the electronic permittivity in HSE06", "program": "dft", "known_error": "In our tests of r²SCAN on 200 measured infrared and Raman lines of 41 crystals, half of the frequencies were within 1.6% and nine in ten within 7%, soft ones worst, but no intensity was compared with a measurement; none of those tests was on a magnet."}, "notes": ["In our tests HSE06's electronic permittivity was 5% below the measured one in MnO, and 7 to 25% below PBEsol+U's in four oxides.", "By symmetry, the optical modes are 27Ag, seen in Raman spectra alone; and 27Au, seen in infrared spectra alone.", "Only a few kinds of bond are examined in naming a mode's motion, so it may also stretch others.", "The lines are at their harmonic, transverse frequencies. Stability away from Γ wasn't calculated. Intensities are areas, averaged over directions and for a mole of the formula as it's written. A relative one has the largest as 100, and is null where symmetry forbids the line. Only the main shares of the kinetic energy are given.", "The remaining notes are on the crystal's structure and ground state.", "In our tests on oxides of divalent Mn or Ni, the gap in r²SCAN with a U was mostly too narrow, by up to 1.8 eV.", "r²SCAN+U can choose the wrong magnetic order, or give one to a crystal that really has none."], "structure": {"cell": {"a": 5.072, "b": 5.848, "c": 6.625, "alpha": 102.81, "beta": 98.16, "gamma": 106.9}, "sites": [["Ni", "1a", 0, 0, 0], ["Ni", "2i", 0.1989, 0.8934, 0.392], ["Ni", "2i", 0.2031, 0.4035, 0.3935], ["Ni", "2i", 0.39, 0.7949, 0.7991], ["Ni", "2i", 0.4024, 0.3036, 0.8047], ["O", "2i", 0.1105, 0.9421, 0.7017], ["O", "2i", 0.1192, 0.4616, 0.6889], ["O", "2i", 0.3277, 0.8868, 0.1137], ["O", "2i", 0.3316, 0.3349, 0.1085], ["O", "2i", 0.4974, 0.2462, 0.5053]], "relaxed_in": "r²SCAN+U (U = 2.4 eV on Ni)", "starting_structure": "a calculated one from the Materials Project"}, "values": {"infrared_active_lines": 27, "strongest_line_cm-1": 354, "its_intensity_km_per_mol": 2091, "total_intensity_km_per_mol": 10284, "highest_polar_longitudinal_frequency_cm-1": 626, "lines": [{"frequency_cm-1": 156, "symmetry": "Au", "relative_intensity": 0, "raman_active": false, "kinetic_energy": "Ni 89%"}, {"frequency_cm-1": 168, "symmetry": "Ag", "relative_intensity": null, "raman_active": true, "kinetic_energy": "Ni 87%"}, {"frequency_cm-1": 175, "symmetry": "Ag", "relative_intensity": null, "raman_active": true, "kinetic_energy": "Ni 89%"}, {"frequency_cm-1": 189, "symmetry": "Au", "relative_intensity": 0, "raman_active": false, "kinetic_energy": "Ni 91%"}, {"frequency_cm-1": 192, "symmetry": "Ag", "relative_intensity": null, "raman_active": true, "kinetic_energy": "Ni 90%"}, {"frequency_cm-1": 197, "symmetry": "Au", "relative_intensity": 1, "raman_active": false, "kinetic_energy": "Ni 91%"}, {"frequency_cm-1": 198, "symmetry": "Ag", "relative_intensity": null, "raman_active": true, "kinetic_energy": "Ni 94%"}, {"frequency_cm-1": 203, "symmetry": "Au", "relative_intensity": 0, "raman_active": false, "kinetic_energy": "Ni 96%"}, {"frequency_cm-1": 207, "symmetry": "Ag", "relative_intensity": null, "raman_active": true, "kinetic_energy": "Ni 92%"}, {"frequency_cm-1": 212, "symmetry": "Au", "relative_intensity": 0, "raman_active": false, "kinetic_energy": "Ni 92%"}, {"frequency_cm-1": 212, "symmetry": "Ag", "relative_intensity": null, "raman_active": true, "kinetic_energy": "Ni 95%"}, {"frequency_cm-1": 212, "symmetry": "Au", "relative_intensity": 0, "raman_active": false, "kinetic_energy": "Ni 96%"}, {"frequency_cm-1": 216, "symmetry": "Ag", "relative_intensity": null, "raman_active": true, "kinetic_energy": "Ni 89%"}, {"frequency_cm-1": 234, "symmetry": "Ag", "relative_intensity": null, "raman_active": true, "kinetic_energy": "Ni 88%"}, {"frequency_cm-1": 237, "symmetry": "Au", "relative_intensity": 1, "raman_active": false, "kinetic_energy": "Ni 97%"}, {"frequency_cm-1": 244, "symmetry": "Au", "relative_intensity": 0, "raman_active": false, "kinetic_energy": "Ni 96%"}, {"frequency_cm-1": 256, "symmetry": "Au", "relative_intensity": 0, "raman_active": false, "kinetic_energy": "Ni 92%"}, {"frequency_cm-1": 258, "symmetry": "Ag", "relative_intensity": null, "raman_active": true, "kinetic_energy": "Ni 95%"}, {"frequency_cm-1": 275, "symmetry": "Au", "relative_intensity": 7, "raman_active": false, "kinetic_energy": "Ni 84%, O 16%"}, {"frequency_cm-1": 279, "symmetry": "Ag", "relative_intensity": null, "raman_active": true, "kinetic_energy": "Ni 89%"}, {"frequency_cm-1": 301, "symmetry": "Ag", "relative_intensity": null, "raman_active": true, "kinetic_energy": "Ni 86%"}, {"frequency_cm-1": 303, "symmetry": "Au", "relative_intensity": 17, "raman_active": false, "kinetic_energy": "Ni 91%"}, {"frequency_cm-1": 305, "symmetry": "Ag", "relative_intensity": null, "raman_active": true, "kinetic_energy": "Ni 82%, O 18%"}, {"frequency_cm-1": 319, "symmetry": "Au", "relative_intensity": 25, "raman_active": false, "kinetic_energy": "Ni 79%, O 21%"}, {"frequency_cm-1": 344, "symmetry": "Ag", "relative_intensity": null, "raman_active": true, "kinetic_energy": "O 97%", "motion": "stretches Ni–O"}, {"frequency_cm-1": 354, "symmetry": "Au", "relative_intensity": 100, "raman_active": false, "kinetic_energy": "O 84%, Ni 16%", "motion": "stretches Ni–O"}, {"frequency_cm-1": 366, "symmetry": "Ag", "relative_intensity": null, "raman_active": true, "kinetic_energy": "O 98%", "motion": "stretches Ni–O"}, {"frequency_cm-1": 369, "symmetry": "Au", "relative_intensity": 24, "raman_active": false, "kinetic_energy": "O 94%", "motion": "stretches Ni–O"}, {"frequency_cm-1": 373, "symmetry": "Au", "relative_intensity": 2, "raman_active": false, "kinetic_energy": "O 85%, Ni 15%", "motion": "stretches Ni–O"}, {"frequency_cm-1": 378, "symmetry": "Ag", "relative_intensity": null, "raman_active": true, "kinetic_energy": "O 95%", "motion": "stretches Ni–O"}, {"frequency_cm-1": 387, "symmetry": "Au", "relative_intensity": 13, "raman_active": false, "kinetic_energy": "O 90%", "motion": "stretches Ni–O"}, {"frequency_cm-1": 394, "symmetry": "Ag", "relative_intensity": null, "raman_active": true, "kinetic_energy": "O 92%", "motion": "stretches Ni–O"}, {"frequency_cm-1": 397, "symmetry": "Au", "relative_intensity": 19, "raman_active": false, "kinetic_energy": "O 93%", "motion": "stretches Ni–O"}, {"frequency_cm-1": 398, "symmetry": "Ag", "relative_intensity": null, "raman_active": true, "kinetic_energy": "O 86%", "motion": "stretches Ni–O"}, {"frequency_cm-1": 410, "symmetry": "Au", "relative_intensity": 42, "raman_active": false, "kinetic_energy": "O 84%, Ni 16%", "motion": "stretches Ni–O"}, {"frequency_cm-1": 421, "symmetry": "Au", "relative_intensity": 44, "raman_active": false, "kinetic_energy": "O 88%", "motion": "stretches Ni–O"}, {"frequency_cm-1": 426, "symmetry": "Ag", "relative_intensity": null, "raman_active": true, "kinetic_energy": "O 92%", "motion": "stretches Ni–O"}, {"frequency_cm-1": 431, "symmetry": "Ag", "relative_intensity": null, "raman_active": true, "kinetic_energy": "O 92%", "motion": "stretches Ni–O"}, {"frequency_cm-1": 435, "symmetry": "Au", "relative_intensity": 10, "raman_active": false, "kinetic_energy": "O 94%", "motion": "stretches Ni–O"}, {"frequency_cm-1": 455, "symmetry": "Ag", "relative_intensity": null, "raman_active": true, "kinetic_energy": "O 94%", "motion": "stretches Ni–O"}, {"frequency_cm-1": 466, "symmetry": "Au", "relative_intensity": 29, "raman_active": false, "kinetic_energy": "O 91%", "motion": "stretches Ni–O"}, {"frequency_cm-1": 469, "symmetry": "Ag", "relative_intensity": null, "raman_active": true, "kinetic_energy": "O 92%", "motion": "stretches Ni–O"}, {"frequency_cm-1": 474, "symmetry": "Au", "relative_intensity": 62, "raman_active": false, "kinetic_energy": "O 85%", "motion": "stretches Ni–O"}, {"frequency_cm-1": 492, "symmetry": "Ag", "relative_intensity": null, "raman_active": true, "kinetic_energy": "O 95%", "motion": "stretches Ni–O"}, {"frequency_cm-1": 498, "symmetry": "Au", "relative_intensity": 17, "raman_active": false, "kinetic_energy": "O 94%", "motion": "stretches Ni–O"}, {"frequency_cm-1": 508, "symmetry": "Ag", "relative_intensity": null, "raman_active": true, "kinetic_energy": "O 92%", "motion": "stretches Ni–O"}, {"frequency_cm-1": 524, "symmetry": "Au", "relative_intensity": 33, "raman_active": false, "kinetic_energy": "O 80%, Ni 20%", "motion": "stretches Ni–O"}, {"frequency_cm-1": 524, "symmetry": "Ag", "relative_intensity": null, "raman_active": true, "kinetic_energy": "O 83%, Ni 17%", "motion": "stretches Ni–O"}, {"frequency_cm-1": 532, "symmetry": "Au", "relative_intensity": 21, "raman_active": false, "kinetic_energy": "O 87%", "motion": "stretches Ni–O"}, {"frequency_cm-1": 539, "symmetry": "Au", "relative_intensity": 8, "raman_active": false, "kinetic_energy": "O 93%", "motion": "stretches Ni–O"}, {"frequency_cm-1": 542, "symmetry": "Ag", "relative_intensity": null, "raman_active": true, "kinetic_energy": "O 93%", "motion": "stretches Ni–O"}, {"frequency_cm-1": 549, "symmetry": "Au", "relative_intensity": 13, "raman_active": false, "kinetic_energy": "O 85%, Ni 15%", "motion": "stretches Ni–O"}, {"frequency_cm-1": 554, "symmetry": "Ag", "relative_intensity": null, "raman_active": true, "kinetic_energy": "O 77%, Ni 23%", "motion": "stretches Ni–O"}, {"frequency_cm-1": 561, "symmetry": "Ag", "relative_intensity": null, "raman_active": true, "kinetic_energy": "O 99%", "motion": "stretches Ni–O"}]}, "ground_state": {"method": "r²SCAN+U", "program": "dft", "energy_above_hull_meV_per_atom": 42, "magnetic_order": "antiferromagnetic"}, "notes_on_the_results": {"notes": ["The Born charges, as means over directions and each element's atoms, are 2.25 for Ni and −2.02 for O. A line's dipole needn't follow from the mean Born charges, since their principal values run from 1.18 to 3.23 for Ni and from −3.07 to −1.23 for O."]}, "run_times": {"this_property": ["r²SCAN+U finite-difference Γ-point phonons with their ground state (38 atoms, 128 k-points, spin-polarised): 3.6 h on 16 vCPUs (AMD EPYC).", "r²SCAN+U single point with Berry-phase polarisation, 58 runs (38 atoms, 168 k-points, spin-polarised): 2.0 to 5.8 min each on 16 vCPUs (AMD EPYC), summing to 3.7 h.", "HSE06 single point (38 atoms, 30 k-points, spin-polarised): 29 min on 16 vCPUs (AMD EPYC).", "HSE06 DFPT permittivity and Born charges with their ground state (38 atoms, 30 k-points, further k-points of its own for the field's response, spin-polarised): 45 min on 32 vCPUs (AMD EPYC).", "Together these used 150 vCPU-hours."]}}